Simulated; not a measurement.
{"formula": "TlSbS2", "space_group": "P-1", "property": "the electronic and static permittivities, Born charges and optical vibrations at Γ", "method": {"name": "the dielectric response, starting from the crystal as relaxed in r²SCAN0", "program": "our DFT code", "run_in": "r²SCAN0", "by_quantity": ["birefringence: r²SCAN0, of the electrons alone, at long wavelengths; in size", "refractive index: r²SCAN0, of the electrons alone, at long wavelengths"], "in_general": "Perturbation theory gives the electronic permittivity and, except in most magnets, the Born charges. Where it can't take the ground state's functional, another stands in. Harmonic vibrations give the ions' part. Against measurements, r²SCAN's electronic permittivity was typically 5% off (HSE06's 2%), at worst 31% high or 66% low, and the top frequency 3%. Across 120 crystals, r²SCAN's static permittivity was typically 4% off below 20, and 21% above. Our DFT code gives the electrons' response and force constants. A repeat uses VASP. Our own scripts take slopes where runs give only forces or Berry phases, impose symmetry and sum rules, find the modes, and apply Gonze and Lee's formulas.", "caveats": ["Our DFT code calculated the response to a field and the vibrations at Γ by perturbation theory in r²SCAN0, for the relaxed crystal. The force constants come from a coarser k-mesh than usual, and are corrected by the change that r²SCAN shows between the two. The field's k-mesh was a little too coarse. So the response is corrected by two thirds of the change that r²SCAN shows from that mesh to a converged one, since HSE06's electronic permittivity changed by about that share in our tests.", "Those differ slightly, which adds to the error of any difference between the runs, and can by itself fail a check."]}, "caution": "Some of these results are doubtful; see the notes after them.", "structure": {"cell": {"a": 6.252, "b": 6.484, "c": 11.86, "alpha": 100.87, "beta": 98.19, "gamma": 104.13}, "sites": [["Tl", "2i", 0.0615, 0.3057, 0.1643], ["Tl", "2i", 0.3984, 0.7193, 0.5857], ["Sb", "2i", 0.0947, 0.2047, 0.6597], ["Sb", "2i", 0.4706, 0.793, 0.0953], ["S", "2i", 0.0864, 0.1785, 0.4037], ["S", "2i", 0.1348, 0.2057, 0.8791], ["S", "2i", 0.4891, 0.8206, 0.8639], ["S", "2i", 0.5101, 0.7878, 0.3232]], "relaxed_in": "r²SCAN0", "starting_structure": "a measured one from the Crystallography Open Database"}, "values": {"electronic_permittivity": 7.17, "static_permittivity": null, "refractive_index": 2.678, "birefringence": 0.544, "lowest_optical_vibration_at_Γ_in_cm⁻¹": 22, "highest_vibration_at_Γ_without_the_longitudinal_shift_in_cm⁻¹": 359, "highest_vibration_at_Γ_with_the_longitudinal_shift_in_cm⁻¹": 373}, "notes_on_the_results": {"notes": ["Our DFT code calculated the response to a field and the vibrations at Γ by perturbation theory in r²SCAN0, for the relaxed crystal. The force constants come from a coarser k-mesh than usual, and are corrected by the change that r²SCAN shows between the two. The field's k-mesh was a little too coarse. So the response is corrected by two thirds of the change that r²SCAN shows from that mesh to a converged one, since HSE06's electronic permittivity changed by about that share in our tests. Uncorrected, its mean is 7.05.", "Electronic permittivity ε∞, with the ions held: principal values of 6.02, 6.52 and 8.98, with a mean of 7.17. Well below the gap and above the vibrations, the mean gives a refractive index of 2.678, and the birefringence is 0.544. Light that passes straight through the layers has indices of 2.552 and 2.997, which differ by 0.445.", "Born charges in e, as means over directions, with their range over an element's sites: Tl +2.13 to +2.15, Sb +3.03 to +3.32, S −2.78 to −2.46.", "The static permittivity is too unsure to count as a result. A polar vibration, at 22 cm⁻¹, is too near zero to tell whether the crystal would distort, since for such a vibration a real frequency under 31 cm⁻¹ can't be told from an imaginary one. As calculated, the static permittivity would be principal values of 11.8, 18.1 and 176, with a mean of 68.5. The polar vibrations' mean frequency, weighted by what each adds and taken over inverse squares, is only roughly 28 cm⁻¹.", "Optical vibrations at Γ, without the longitudinal shift, run from 22 to 359 cm⁻¹, and number 45. The lowest one's kinetic energy is 48% Tl, 38% Sb and 14% S, and the highest one's 81% S and 19% Sb. With the field that a long polar wave brings, the highest frequency in any direction is 373 cm⁻¹."], "on_the_method": {"caveats": ["The static permittivity is too unsure to count as a result. A polar vibration, at 22 cm⁻¹, is too near zero to tell whether the crystal would distort, since for such a vibration a real frequency under 31 cm⁻¹ can't be told from an imaginary one."]}}, "run_times": {"this_calculation": ["Our DFT code, r²SCAN0 DFPT Γ-point phonons with their ground state (16 atoms, 12 k-points): 38 min on 32 vCPUs (Intel Xeon).", "Our DFT code, r²SCAN DFPT Γ-point phonons with their ground state, 2 runs (16 atoms): 31 s (40 k-points) and 33 s (12 k-points) on 16 vCPUs.", "Our DFT code, r²SCAN0 single point (16 atoms, 18 k-points): 31 s on 16 vCPUs (Intel Xeon).", "Our DFT code, r²SCAN0 DFPT permittivity and Born charges with their ground state, 2 runs (16 atoms): 7.4 min (18 k-points) and 8.8 h (50 k-points) on 32 vCPUs.", "Our DFT code, r²SCAN DFPT permittivity and Born charges with their ground state, 2 runs (16 atoms): 53 s (18 k-points) and 2.3 min (50 k-points) on 16 vCPUs (AMD EPYC).", "Our DFT code, r²SCAN DFPT permittivity and Born charges with their ground state (16 atoms, 40 k-points, further k-points of its own for the field's response): 2.6 min on 16 vCPUs (Intel Xeon).", "Together these used 306 vCPU-hours."]}}